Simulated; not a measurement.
{"formula": "BaSrZnWO6", "space_group": "Fm-3m", "property": "random alloy", "of": {"alloy": "(Ba1-xSrx)2ZnWO6", "x": 0.5}, "method": {"name": "r²SCAN on a special quasirandom cell of 120 atoms, at 0 K and without the entropy of mixing; the gap is HSE06's without spin–orbit coupling, self-consistent on one k-point, plus what a dense mesh adds in the end members, and with degenerate band edges averaged", "program": "The DFT code, and icet 4.0 for the arrangement"}, "notes": ["The gap with spin–orbit coupling is HSE06's, less the 0.10 eV that the coupling takes from the end members' gaps in r²SCAN, in proportion.", "The distances are means over each shared site's 12 nearest atoms in the structure that is given, and leave out any bond that the cell has formed since."], "caution": "Some of these results are doubtful; see the notes after them.", "values": {"band_gap_eV": 4.54, "band_gap_with_spin_orbit_eV": 4.44, "gap_type": "indirect", "valence_top_at": "L", "conduction_bottom_at": "X", "least_direct_gap_eV": 4.6, "gaps_to_the_conduction_edge_at_other_points_eV": {"Γ": 4.79}, "bowing_at_this_x_eV": null, "end_members_gaps_in_this_structure_eV": {"Ba2ZnWO6": 4.51, "Sr2ZnWO6": 4.5}, "mixing_energy_meV_per_atom": 2.3, "interaction_parameter_eV_per_shared_site": 0.047, "formation_energy_eV_per_atom": -2.698, "density_g_per_cm3": 7.3, "volume_Å3_per_atom": 12.97, "volume_above_vegards_law_percent": 0.0, "mean_lengths_of_the_given_structures_bonds_Å": {"Ba–O": 2.86, "Sr–O": 2.82}}, "measured": ["Measured on undoped BaSrZnWO6 (Fm-3m): band gap 3.5 eV (powder, 295 K, diffuse reflectance)."], "structure": {"cell": {"a": 8.036}, "sites": [[{"Ba": 0.5, "Sr": 0.5}, "8c", 0.25, 0.25, 0.25], ["Zn", "4a", 0, 0, 0], ["W", "4b", 0.5, 0.5, 0.5], ["O", "24e", 0.2613, 0, 0]], "relaxed_in": "r²SCAN", "starting_structure": "one between the relaxed Ba2ZnWO6 and Sr2ZnWO6, both begun in the structure of Ba2ZnWO6, which is a calculated one from the Materials Project"}, "ground_state": {"method": "r²SCAN", "program": "dft", "energy_above_hull_meV_per_atom": 8}, "notes_on_the_results": {"notes": ["The cell didn't keep the structure that is given, since the atoms of one kind of site moved 0.11 Å together, so its values are those of a distorted form.", "The bowing has no value, since the cell left the end members' symmetry. Taken as they stand, the gaps would give −0.04 eV.", "That figure is of the gap from L to X, which is 4.56 eV in Ba2ZnWO6 and 4.50 in Sr2ZnWO6.", "By a learned potential, Sr2ZnWO6 would distort in this structure and gain 12 meV per atom. Its energy and volume leave that out, while the alloy's cell was free to distort, so the mixing energy may be too low, and the departure from Vegard's law may be the distortion's.", "Among measured and predicted phases the hull is of Ba2ZnWO6 (Fm-3m) and Sr2ZnWO6 (P2_1/c), and lies 6 meV per atom below the end members in this structure, from which the mixing energy is taken.", "The structure is the supercell's average, in Ba2ZnWO6's symmetry, and the atoms lie up to 0.27 Å from its sites. A learned potential took the relaxation's first steps, and DFT finished it.", "The formation energy is relative to bcc Ba, fcc Sr (ferromagnetic in r²SCAN, unlike the real metal; the moments lower that metal by about 8 meV per Sr atom), hcp Zn, bcc W and O₂ molecules.", "Another structure of this formula, one from the Materials Project in space group F-43m, lies 4 meV per atom above the crystal, which counts as a tie, and has nearly the same volume."], "on_the_method": {"known_error": "In our tests on 35 oxides of early transition metals to which it gave over 4 eV, HSE06's gap was always wider than the measured one, mostly an edge of absorption, by 1.0 eV on average."}}, "run_times": {"this_property": ["r²SCAN single point, 3 runs (10 atoms): from 6 s (7×7×7 k-mesh) to 7 s (4×4×4 k-mesh) on 4 vCPUs, summing to 20 s.", "r²SCAN relaxation (10 atoms, 4×4×4 k-mesh, 4 steps): 5 s on 4 vCPUs (Intel Xeon 6975P-C).", "r²SCAN single point with band energies, 3 runs (10 atoms, 4×4×4 k-mesh): from 6 s (bands at 17 k-points) to 10 s (bands at 34 k-points) on 4 vCPUs (AMD EPYC), summing to 24 s.", "r²SCAN+SOC single point with band energies (10 atoms, 4×4×4 k-mesh, bands at 8 k-points): 14 s on 4 vCPUs (AMD EPYC).", "The learned potential PET-MAD, first guess at the structure, which DFT may not use (10 atoms): 11 s on 4 vCPUs (AMD EPYC).", "r²SCAN single point, 4 runs (10 atoms): from 7 s (4×4×4 k-mesh, spin-polarised) to 13 s (7×7×7 k-mesh) on 4 vCPUs (Intel Xeon), summing to 43 s.", "r²SCAN relaxation (10 atoms, 4×4×4 k-mesh, 4 steps): 8 s on 4 vCPUs (Intel Xeon).", "r²SCAN relaxation (120 atoms, 2×2×2 k-mesh, 5 steps): 2.0 min on 16 vCPUs (Intel Xeon).", "r²SCAN single point with band energies, 4 runs (10 atoms): from 6 s (12 k-points, bands at 4 k-points) to 14 s (4×4×4 k-mesh, bands at 34 k-points) on 4 vCPUs (Intel Xeon), summing to 36 s.", "r²SCAN single point with band energies (120 atoms, 1 k-point, bands at 20 k-points): 2.8 min on 16 vCPUs (Intel Xeon).", "The learned potential PET-MAD, relaxations of the shaken end members, with the choice of their supercell (120 atoms): 95 s on 4 vCPUs (Intel Xeon).", "HSE06 single point with band energies, 4 runs (10 atoms, bands at 4 k-points): from 13 s (4×4×4 k-mesh) to 23 s (12 k-points) on 16 vCPUs (Intel Xeon), summing to 68 s.", "icet and the learned potential PET-MAD, search for a special quasirandom structure, and its relaxation to start DFT from (120 atoms): 2.2 min on 4 vCPUs (Intel Xeon).", "r²SCAN+SOC single point with band energies, 2 runs (10 atoms, 12 k-points, bands at 4 k-points): 13 s each on 4 vCPUs (Intel Xeon).", "HSE06 single point with unfolded bands (120 atoms, 1 k-point, bands at 4 k-points): 80 min on 16 vCPUs (Intel Xeon).", "Together these used 23 vCPU-hours.", "Of these, the runs added for a random alloy's supercell (methods run: r²SCAN, a learned potential, HSE06, r²SCAN+SOC) used 23 vCPU-hours.", "A calculation may also rest on runs that weren't added for it.", "Its runs, timed or not, include those on its pure end members."]}}